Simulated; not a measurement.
{"formula": "NdTe2", "space_group": "P4/nmm", "property": "relaxed structure and ground state", "method": {"name": "revPBE", "program": "our DFT code", "in_general": "The crystal is relaxed with density functional theory in our DFT code, a plane-wave PAW code, using revPBE, a GGA functional, with spin. DFT starts from a learned potential's guess (PET-MAD or PET-OMat) where that lies near the starting structure, and from the starting structure too where the guess goes far. A few collinear magnetic orders are tried wherever a moment survives, and the relaxation keeps the starting symmetry unless such an order lowers it. All this is at 0 K, for perfectly ordered crystals, without zero-point energy, spin–orbit coupling, a Hubbard U or long-range dispersion forces.", "caveats": ["Holding 4f in the core can leave false steps in formation energy against La and Lu, which keep it in the valence. We haven't measured them in revPBE. A frozen 4f shell overstates the lanthanides' contraction. In our r²SCAN tests against measured cells, insulators' volumes were typically 2% too large with Pr or Nd and 1 to 2% too small with Dy to Tm, against 0.5% too large with Y, La or Lu.", "Our PAW files hold the 4f electrons of Nd in the core, as those of a trivalent ion, so its 4f moments and levels are left out unless a method treats that shell by name."]}, "notes": ["Nd is calculated as trivalent, with its 4f electrons held in the core, so their moment and levels are left out. Its PAW file is pslibrary's, regenerated by Quantum ESPRESSO 7.5's atomic code with an added f projector that was set by agreement with VASP.", "Holding 4f in the core can leave false steps in formation energy against La and Lu, which keep it in the valence. We haven't measured them in revPBE. A frozen 4f shell overstates the lanthanides' contraction. In our r²SCAN tests against measured cells, insulators' volumes were typically 2% too large with Pr or Nd and 1 to 2% too small with Dy to Tm, against 0.5% too large with Y, La or Lu."], "values": {"volume_Å3_per_atom": 31.84, "density_g_per_cm3": 6.94, "formation_energy_eV_per_atom": -1.239, "band_gap_eV": 0.0, "magnetic_order_without_4f_moments": "none"}, "structure": {"origin_choice": 2, "cell": {"a": 4.552, "c": 9.217}, "sites": [["Nd", "2c", 0.25, 0.25, 0.271], ["Te", "2a", 0.75, 0.25, 0], ["Te", "2c", 0.25, 0.25, 0.6299]], "relaxed_in": "revPBE", "starting_structure": "a calculated one from the Materials Project", "before_relaxation": {"space_group": "P4/nmm", "origin_choice": 2, "cell": {"a": 4.514, "c": 9.171}, "sites": [["Nd", "2c", 0.25, 0.25, 0.2721], ["Te", "2a", 0.75, 0.25, 0], ["Te", "2c", 0.25, 0.25, 0.6297]]}}, "notes_on_the_results": {"notes": ["Relaxed NdTe₂: space group P4/nmm, 6 atoms in the primitive cell, 31.84 Å³ per atom, 6.94 g/cm³", "Neighbours: Nd has 9 Te (1 at 3.31, 4 at 3.35 and 4 at 3.38 Å). Te1 has 4 Te at 3.22 Å and 4 Nd at 3.38 Å. Te2 has 5 Nd (1 at 3.31 and 4 at 3.35 Å).", "Formation energy: −1.239 eV per atom, from double hcp Nd (space group P6_3/mmc) and trigonal Te (space group P3_121).", "Magnetism: no moments. No lower state came from starting with parallel spins. Nd's 4f moment is left out, since its 4f electrons are held in the core.", "Band gap (revPBE): none, so it is a metal. The density of states at the Fermi level, averaged over about 0.1 eV, is 0.21 per eV per atom."]}, "run_times": {"this_calculation": ["The learned potential PET-OMat, first guess at the structure, which DFT may not use (6 atoms): 10 s on 4 vCPUs (AMD EPYC).", "Our DFT code, revPBE single point, 5 runs (6 atoms): from 3 s (192 k-points, light settings) to 9 s (192 k-points, spin-polarised, light settings) on 4 vCPUs (AMD EPYC), summing to 29 s.", "Our DFT code, revPBE relaxation, 2 runs (6 atoms): 22 s (196 k-points, 6 steps) and 23 s (486 k-points, 4 steps) on 4 vCPUs (AMD EPYC).", "Our DFT code, revPBE single point with band energies (6 atoms, 216 k-points, bands at 121 k-points): 11 s on 4 vCPUs (AMD EPYC).", "Together these used 6.3 vCPU-minutes."]}}